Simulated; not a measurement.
{"formula": "Rh2Sn", "space_group": "Pnma", "property": "surface energy and work function", "of": {"face": "(0 0 1)", "termination": "Rh, with Sn at 0.26 Å beneath it as cut"}, "method": {"name": "r²SCAN on a slab", "program": "dft", "known_error": "In our r²SCAN tests on four faces of Fe and Ni, work functions were 0.25 to 1.0 eV too low, and Fe's mean surface energy matched measurement; other magnets' are untested."}, "notes": ["The slab was started in the crystal's magnetic order, and no other was tried at the face.", "The surface stress is rough: in our test on one face of a metal, it went from 0.8 to 1.9 N/m with the mesh and the thickness.", "The cut breaks 25.6 Rh–Rh (2.85 to 3.16 Å) and 25.6 Rh–Sn (2.64 to 2.74 Å) bonds per nm², for the two new faces together.", "The slab is bare and stoichiometric. A learned potential (PET-OMat) chose its cut and starting positions, from which r²SCAN relaxed it. A reconstruction may have been missed, and no other thickness was tried.", "The values leave out spin–orbit coupling."], "caution": "The crystal's structure or ground state is in some doubt; see the notes after the results.", "values": {"surface_energy_J_per_m2": 1.64, "work_function_eV": 4.58, "tensile_surface_stress_averaged_over_directions_N_per_m": 4.0, "outer_atoms_move_out_from_slab_middle_A": {"Rh": -0.18}}, "structure": {"cell": {"a": 5.544, "b": 4.235, "c": 8.039}, "sites": [["Rh", "4c", 0.0463, 0.25, 0.2245], ["Rh", "4c", 0.1688, 0.25, 0.5694], ["Sn", "4c", 0.1907, 0.25, 0.8988]], "relaxed_in": "r²SCAN", "starting_structure": "a measured one from the Crystallography Open Database", "slab": {"atoms": 24, "thickness_A": 16.1, "surface_cell": {"a": 4.24, "b": 5.54, "gamma": 90.0}}}, "ground_state": {"method": "r²SCAN", "program": "dft", "energy_above_hull_meV_per_atom": 0, "magnetic_order": "ferromagnetic", "kind_of_order_is_decided_in_this_method": false}, "notes_on_the_results": {"notes": ["The remaining notes are on the crystal's structure and ground state.", "The magnetic order is undecided, since the lowest states are too close to rank with confidence. DFT often gives a metal weak moments that the real one lacks, so this one's may not be real."]}, "run_times": {"this_property": ["The learned potential PET-OMat, first guess at the structure, which DFT may not use (12 atoms): 9 s on 4 vCPUs (Intel Xeon).", "The learned potential PET-OMat, screening and relaxations of candidate slabs, 3 runs (at most 96 atoms): from 30 s (1 face) to 2.2 min (15 faces) on 16 vCPUs (Intel Xeon), summing to 3.4 min.", "r²SCAN relaxation in a fixed cell, 6 runs (spin-polarised, cell with vacuum): from 4.4 min (24 atoms, 63 k-points, 5 steps) to 43 min (60 atoms, 20 k-points, 5 steps) on 16 vCPUs, summing to 1.8 h.", "r²SCAN single point, 9 runs: from 26 s (12 atoms, 1,092 k-points) to 4.2 min (24 atoms, 130 k-points, spin-polarised, cell with vacuum) on 16 vCPUs, summing to 19 min.", "Together these used 34 vCPU-hours.", "These runs were for 4 cuts of its faces together."]}}